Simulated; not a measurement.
{"property": "capture of carriers at a defect's level", "host": "α-Al₂O₃", "formula": "Al2O3", "space_group": "R-3c", "defect": "C on a site of O next to Cl on a site of O", "symbol": "C_O–Cl_O", "level": "(+2/+1)", "series": ["Capture at the levels of C_O–Cl_O in α-Al₂O₃", "Capture at the (+2/+1) level of C_O in α-Al₂O₃, alone and with a neighbouring defect", "Capture at the (+2/+1) level of Cl_O in α-Al₂O₃, alone and with a neighbouring defect"], "method": "Every value is calculated by DFT, and not measured, in our plane-wave PAW DFT code. Each is under its method's name: the screened hybrid HSE06; DD-r²SCAN, which is r²SCAN with a share of 1/ε∞ = 0.322 of unscreened exact exchange; the middle-range hybrid HISS; or plain r²SCAN, whose gap is too narrow. The cell has 190 sites, on r²SCAN's lattice, with one mean-value k-point and smooth cutoffs centred on 510 eV (HSE06 and HISS) and 540 eV (DD-r²SCAN and r²SCAN). Each charge's start came from a search of many sites, shapes and spins in r²SCAN and HSE06, on an earlier build. HSE06 relaxed those starts. To find two states that a downhill path joins, one charge's structure is then given the other charge and relaxed. Each method relaxed both states at those spins, and followed each along the line through the minima, with closed shells kept unpolarised. Lower electronic states were searched for at both minima's structures, and not at the other points. The points take a looser SCF tolerance than the default, which moved a test's energy by under 0.2 meV. Where the carrier leaves its orbital on the defect, the difference of the two curves is extended as a straight line. Levels have Kumagai and Oba's correction (Phys. Rev. B 89, 195205), and count from that method's own band edges. The ions beyond the cell are added, as a second vibration that a point charge displaces, to the relaxation energies, Huang–Rhys factors, light, barriers and cross-sections. Cross-sections follow Alkauskas, Yan and Van de Walle (Phys. Rev. B 90, 075202), on each method's anharmonic curves. All take HSE06's electron–phonon coupling with the bands within 26 meV of the edge, uncorrected for the cell's charge, and a point charge's Sommerfeld factor at HSE06's harmonic mean mass. That analysis is by our own code. There is no spin–orbit coupling, dispersion term, vibrational entropy or narrowing of the gap by vibrations.", "lab_check": {"result": "This kind missed most of the marks that were set before it was compared with measurements. Only its levels passed. The figures are HSE06's, mostly for Si, Ge and GaN, and no gate oxide or silicon nitride was checked.", "levels": "Passed in HSE06 and DD-r²SCAN, and missed in the other two. 55 of 57 were found, and missed by 0.13 eV on average (10% of the gap), and by up to 0.67. DD-r²SCAN's missed by 0.13, HISS's by 0.18 and r²SCAN's by 0.28. Differences within a host missed by 0.14 eV, which is 90% of their mean size, though those over 0.2 eV had the right sign in 93% of pairs. The only three in oxides (Ga₂O₃ and ZnO) were all about 0.4 eV too shallow (34 to 71% of their depth). HSE06's gaps of GaN and AlN are 8% too narrow, and the other hybrids' 5 to 16% too wide. Oxides' gaps may be further off.", "relaxation_energies": "Missed. 20 were too large by 0.17 eV on average (53% of the measured mean), as an offset and not a factor, and the other hybrids' were larger still. In GaN about 0.07 eV of that comes from how the measured ones are defined. Changes within a host were good to 28%, and those over 0.1 eV had the right sign in 96% of pairs. Ten phonon energies were 37% too low, largely as they leave out the ions beyond the cell.", "light": "Missed. All 16 energies were too low, by 0.45 eV on average (17%; DD-r²SCAN's missed by 12% and HISS's by 11%) and by up to 1.3 in ZnO, though changes over 0.2 eV within a host all had the right sign. Ten widths in GaN were within 11% on average, but their order was unreliable.", "cross_sections": "Missed badly. 30 of 44 got a value. The 16 that release under three times their relaxation energy were off by a median factor of 10, and by up to 10⁵. The other 14 were off by a median factor of about 6,000, and by up to 10¹⁰ or more, nearly all too low, as were all 7 at attractive centres.", "barriers": "Missed. The cross-sections' own had a value for only 11, which missed by 0.02 eV on average, or as much as their size. Of the 16 classical barriers on the curves, 8 were under 0.1 eV, and the rest were 0.12 to 2.3 eV. So a high barrier or a small cross-section here doesn't show that the real capture is slow."}, "known_error": "A random sample, of 69 levels of 25 defects, was repeated in HSE06 in a cell about twice as large, at one k-point. In gaps over 2 eV the levels moved by 0.3% of the gap on average, the relaxation energies by 1.5% of their mean and the barriers by 5% of theirs. In narrower gaps those were 1.3%, 7% and 27%, the last mostly in a few cases. Cross-sections typically moved under twofold, but at worst by over 10⁵ (in Ge). By the later, fuller set of those repeats, about one in nine distances between the minima, and one in seven Huang–Rhys factors, moved by 10% or more. Searching 26 crossings in all coordinates changed their barriers by about 20% of their mean, and lowered 5 by over 0.1 eV. In a small cell, VASP's HSE06 repeated 172 sums of the two relaxation energies to 0.3% of their mean in the wider gaps, and to 0.5% in the narrower. In one more it ended in another electronic state, and was 55% higher. A barrier that rests on an extended curve is rough. Searching 61 defects again, with three times the random moves, found a lower state at 7 of their 183 stable charges (4%).", "definitions": "Q is the mass-weighted distance along the straight line from the higher charge's minimum (x = 0) to the lower's (x = 1). A charge's relaxation energy is its energy at the other's structure above its own minimum. Its phonon energy is from the cell's curvature along Q about that minimum, and its Huang–Rhys factor counts the phonons in its relaxation. A barrier on the curves is the least classical energy at which the two states meet, with the carrier at its band's edge. Tunnelling or a crossing off the line can make a real activation energy far lower, and a repulsive centre's field adds to it. Marcus's is (released − λ)²/4λ, for the mean relaxation energy λ, where the two are within twofold. A capture is inverted if it releases more than the final charge's relaxation energy. Light's energies are vertical ones, between the level and that band's edge. They're given where they lie in the gap and both charges keep the carrier on the defect, and don't show that it glows. A width is at half height, for a Gaussian. It takes one vibration along the line for all those in the cell, and so is narrower than they would give wherever soft and stiff ones both take part. A cross-section is for direct capture by many phonons alone, into one final structure, and is the coefficient over √(3kT/m), with the density-of-states mass. It leaves out capture through excited or hydrogen-like states, other vibrations, Auger capture and light, so a real one can be far larger. The carrier is taken to be in its band, though many oxides trap holes by themselves. A host's atom between the sites, with an empty site beside it, has sometimes just swung aside by about 1 Å, with its bonds whole. A small v is a vacancy.", "notes_with_values_in_HSE06_unless_they_name_another_method": ["Some of these results are doubtful; see the notes after them."], "band_gap_eV": {"HSE06": 8.11, "DD-r²SCAN": 10.15, "HISS": 9.45, "r²SCAN": 7.15}, "level_above_valence_band_eV": {"HSE06": 2.12, "DD-r²SCAN": 3.24, "HISS": 2.79, "r²SCAN": 1.35}, "distance_between_the_minima_u½Å": {"HSE06": 4.78, "DD-r²SCAN": 4.69, "HISS": 4.74, "r²SCAN": 4.57}, "longest_move_of_an_atom_Å": {"HSE06": 0.73, "DD-r²SCAN": 0.71, "HISS": 0.72, "r²SCAN": 0.69}, "part_of_each_relaxation_energy_from_ions_beyond_the_cell_eV": 0.39, "states": [{"charge": 2, "net_spin_μB": 1, "structure_in_HSE06": "One C lies 0.56 Å from a 4-fold site of O, with 1 O at 1.54 Å and 3 Al at 1.97 to 2.10 Å. One Cl lies on a 4-fold site of O, with 4 Al at 2.13 to 2.39 Å and 6 O at 2.65 to 2.77 Å. Those two atoms are 3.00 Å apart. Of the host's other atoms, these have drawn apart: Al–O from 1.97 to 2.80 Å.", "relaxation_energy_eV": {"HSE06": 1.5, "DD-r²SCAN": 1.65, "HISS": 1.7, "r²SCAN": 1.31}, "phonon_energy_meV": {"HSE06": 74, "DD-r²SCAN": 75, "HISS": 78, "r²SCAN": 64}, "Huang_Rhys_factor": {"HSE06": 19.0, "DD-r²SCAN": 20.0, "HISS": 20.0, "r²SCAN": 18.0}}, {"charge": 1, "net_spin_μB": 0, "structure_in_HSE06": "One C lies on a 4-fold site of O, with 1 Cl at 1.94 Å and 4 Al at 1.97 to 2.09 Å. One Cl lies 0.64 Å from a 4-fold site of O, with 1 C at 1.94 Å, 4 Al at 2.16 to 2.73 Å and 4 O at 2.57 to 2.77 Å. Those two atoms are 1.94 Å apart.", "relaxation_energy_eV": {"HSE06": 2.19, "DD-r²SCAN": 2.35, "HISS": 2.33, "r²SCAN": 2.17}, "phonon_energy_meV": {"HSE06": 47, "DD-r²SCAN": 45, "HISS": 45, "r²SCAN": 43}, "Huang_Rhys_factor": {"HSE06": 42.0, "DD-r²SCAN": 47.0, "HISS": 47.0, "r²SCAN": 44.0}}], "electron_capture": {"reaction": "C_O–Cl_O(+2) + e⁻ → C_O–Cl_O(+1)", "centre": "attractive", "energy_released_eV": {"HSE06": 5.99, "DD-r²SCAN": 6.91, "HISS": 6.66, "r²SCAN": 5.8}, "barrier_on_the_curves_eV": {"HSE06": "over 2.5", "DD-r²SCAN": "over 2.5", "HISS": "over 2.5", "r²SCAN": "over 2.5"}, "Marcus's_barrier_eV": {"HSE06": 2.33, "DD-r²SCAN": "over 2.5", "HISS": "over 2.5", "r²SCAN": 2.36}, "emitted_light_eV": {"HSE06": 3.8, "DD-r²SCAN": 4.56, "HISS": 4.33, "r²SCAN": 3.63}, "its_width_at_0_K_eV": {"HSE06": 0.65, "DD-r²SCAN": 0.67, "HISS": 0.67, "r²SCAN": 0.66}, "absorbed_light_that_frees_the_carrier_eV": {"HSE06": 7.49, "DD-r²SCAN": 8.56, "HISS": 8.36, "r²SCAN": 7.11}, "doubts_on_the_cross_section": "An attractive centre often captures much faster through its hydrogen-like states.", "direct_multiphonon_cross_section_at_300_K_cm²": {"HSE06": "under 1e-24", "DD-r²SCAN": "under 1e-24", "HISS": "under 1e-24", "r²SCAN": "under 1e-24"}, "in_HSE06": {"coupling_eV_per_u½Å": 0.0063, "coupling_taken_at": "C_O–Cl_O(+1)", "Sommerfeld_factor_at_300_K": 20.0}}, "hole_capture": {"reaction": "C_O–Cl_O(+1) + h⁺ → C_O–Cl_O(+2)", "centre": "repulsive", "energy_released_eV": {"HSE06": 2.12, "DD-r²SCAN": 3.24, "HISS": 2.79, "r²SCAN": 1.35}, "barrier_on_the_curves_eV": {"HSE06": "not found, as the level stops moving", "DD-r²SCAN": "not found, as the level stops moving", "HISS": "not found, as the level stops moving", "r²SCAN": 0.0}, "Marcus's_barrier_eV": {"HSE06": 0.01, "DD-r²SCAN": 0.19, "HISS": 0.07, "r²SCAN": 0.02}, "emitted_light_eV": {"HSE06": 0.62, "DD-r²SCAN": 1.59, "HISS": 1.09}, "absorbed_light_that_frees_the_carrier_eV": {"HSE06": 4.31, "DD-r²SCAN": 5.59, "HISS": 5.12, "r²SCAN": 3.52}, "direct_multiphonon_cross_section_at_300_K_cm²": {"r²SCAN": 3.3e-16}, "in_HSE06": {"coupling_eV_per_u½Å": 0.055, "coupling_taken_at": "C_O–Cl_O(+2)", "Sommerfeld_factor_at_300_K": 0.0013}}, "agreement_between_methods": {"the_level_lies": {"in the gap's lower half": "HSE06, DD-r²SCAN, HISS and r²SCAN"}, "the_electron's_capture_is": {"inverted": "HSE06, DD-r²SCAN, HISS and r²SCAN"}, "the_hole's_capture_is": {"inverted": "HSE06, DD-r²SCAN, HISS and r²SCAN"}, "range_of_λ_among_the_hybrids_as_percent_of_its_mean": 9}, "atoms_in_HSE06": {"orbital_that_takes_the_carrier": "By Löwdin's projections at x = 0.43 and one k-point, which can make like atoms differ, it has 61% on C1 (mostly p) and 6% on O3 (mostly p), and 1% on the half of the atoms that is furthest from the defect.", "bonds_and_near_distances_that_change_most_Å_from_+2_to_+1": ["O1–C1 1.541 → 2.798", "C1–Cl1 3.000 → 1.944", "Al8–O1 2.795 → 2.050", "Al7–Cl1 2.392 → 2.733", "Al4–C1 2.349 → 2.034", "Al4–O4 2.251 → 2.468"], "columns": "atom | place at x = 0, in Å from the defect's middle | move to x = 1, in Å | moments at x = 0 and 1, in μB | Bader charges likewise", "nearest_atoms": ["C1 | 0.56 -0.69 1.21 | -0.35 0.28 -0.57 | 0.54 0.00 | -1.12 -1.77", "Cl1 | -0.56 0.69 -1.21 | 0.01 -0.20 0.30 | 0.01 0.00 | -0.92 -0.73", "O1 | 1.49 -0.68 2.44 | 0.36 0.13 0.46 | 0.06 0.00 | -1.42 -1.71", "Al1 | 1.05 -2.10 -0.08 | -0.09 0.03 -0.03 | 0.03 0.00 | 2.56 2.55", "Al2 | 0.77 1.03 2.22 | 0.12 -0.14 -0.10 | 0.04 0.00 | 2.57 2.57", "Al3 | -1.46 -0.57 1.74 | 0.00 -0.02 -0.05 | 0.05 0.00 | 2.56 2.56", "Al4 | 1.43 0.73 -0.45 | 0.12 -0.09 -0.01 | 0.06 0.00 | 2.56 2.55", "Al5 | -1.51 -0.86 -2.36 | 0.00 0.01 -0.01 | 0.00 0.00 | 2.58 2.57", "Al6 | -1.45 2.30 0.09 | 0.03 0.01 0.05 | 0.00 0.00 | 2.58 2.58", "Al7 | -1.48 2.24 -2.78 | -0.01 0.02 0.01 | 0.00 0.00 | 2.58 2.58", "O2 | -0.75 -1.87 3.01 | 0.06 0.03 -0.05 | 0.05 0.00 | -1.70 -1.72", "O3 | 2.60 0.87 0.82 | 0.04 0.03 0.04 | 0.05 0.00 | -1.71 -1.74", "O4 | 0.26 2.13 0.86 | -0.03 0.07 0.06 | 0.02 0.00 | -1.71 -1.70", "Al8 | 3.49 -0.58 4.39 | -0.13 0.01 -0.10 | 0.00 0.00 | 2.58 2.59"]}, "curves_in_HSE06": {"columns": "x | Q in u½Å | the cell's energy in eV above its own minimum, of C_O–Cl_O(+2) | of C_O–Cl_O(+1). Brackets mark a point that the curve leaves out, as one charge's electrons are changing their state there or before it, and a dash one that wasn't obtained.", "points": ["-0.31 | -1.48 | 2.682 | 6.319", "-0.25 | -1.20 | 1.461 | 4.716", "-0.18 | -0.87 | 0.623 | 3.445", "-0.14 | -0.68 | 0.344 | 2.934", "0.00 | 0.00 | 0.000 | 1.799", "0.14 | 0.68 | 0.168 | 1.259", "0.29 | 1.37 | 0.489 | 0.945", "0.43 | 2.05 | 0.802 | 0.708", "0.57 | 2.73 | 1.025 | 0.487", "0.71 | 3.42 | 1.122 | 0.270", "0.86 | 4.10 | 1.118 | 0.085", "1.00 | 4.78 | 1.102 | 0.000", "1.20 | 5.72 | 1.375 | 0.292", "1.27 | 6.06 | 1.696 | 0.639", "1.36 | 6.53 | 2.473 | 1.469", "1.45 | 6.93 | 3.615 | 2.684"]}, "host_crystal": {"primitive_cell_Å": ["-4.7596 0.0000 0.0000", "2.3798 -4.1219 0.0000", "-2.3798 1.3740 4.3321"], "supercell_matrix": [[-2, -3, -1], [0, 2, -1], [3, 0, -1]], "nearest_image_Å": 12.7, "means_over_directions_in_r²SCAN": {"optical_permittivity": 3.1, "static_permittivity": 10.1, "mean_longitudinal_optical_phonon_meV": 108}, "masses_of_one_band_and_valley_in_HSE06": {"electron": {"density_of_states": 0.38, "harmonic_mean": 0.38}, "hole": {"density_of_states": 2.1, "harmonic_mean": 0.9}}}, "notes_on_the_results": {"notes_with_values_in_HSE06_unless_they_name_another_method": ["C_O–Cl_O(+2) is never the lowest charge (a negative U), by at least 0.29 eV: +3 and +1 are equal at 2.41 eV from the valence band's edge.", "In HSE06, DD-r²SCAN and HISS the level stops moving along the line before it reaches the valence band. An excited state, which an extended curve may follow, or other motions could still take it there, so this doesn't show that holes are captured slowly.", "In HSE06, DD-r²SCAN, HISS and r²SCAN an atom moves by over 0.6 Å, so one straight vibration describes the change only roughly."]}, "run_times": ["HSE06 relaxation and search for lower electronic states in our DFT code, 3 runs (190 atoms): 19 to 31 s each on one H100.", "HSE06 in our DFT code: both charges' relaxations, the points of both curves, and the searches for lower electronic states (190 atoms): 221 s on one H100.", "HSE06 relaxation of the perfect supercell, and band edges in the primitive cell, in our DFT code (190 atoms): 22 s on one H200.", "HSE06 electron–phonon couplings with the band edges in our DFT code (190 atoms): 108 s on one H100.", "DD-r²SCAN in our DFT code: both charges' relaxations, the points of both curves, and the searches for lower electronic states (190 atoms): 245 s on one H100.", "DD-r²SCAN relaxation of the perfect supercell, and band edges in the primitive cell, in our DFT code (190 atoms): 14 s on one H200.", "HISS in our DFT code: both charges' relaxations, the points of both curves, and the searches for lower electronic states (190 atoms): 256 s on one H100.", "HISS relaxation of the perfect supercell, and band edges in the primitive cell, in our DFT code (190 atoms): 28 s on one H200.", "r²SCAN in our DFT code: both charges' relaxations, the points of both curves, and the searches for lower electronic states (190 atoms): 687 s on 32 vCPUs (Intel Xeon 6975P-C).", "r²SCAN relaxation of the perfect supercell, and band edges in the primitive cell, in our DFT code (190 atoms): 12 s on 32 vCPUs (AMD EPYC)."]}